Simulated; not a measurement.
{"material": "P2₁/m Pt₆Si₅(001) on I4/mcm CuAl₂(110)", "family": "joints between two conductors", "design": {"substrate": "CuAl2", "film": "Pt6Si5", "fit": 1}, "method": "One abrupt interface between two stoichiometric slabs in vacuum, at 0 K, with the film strained to the substrate. Indices are on the axes of each space group's standard setting. Each crystal was relaxed beforehand in r²SCAN+rVV10 in VASP. The learned potential PET-MAD ranked its faces and endings, and with D3 chose the arrangement, and but for magnetic metals and some other magnets set the film's thinning and inner displacements and each slab's far face, which DFT holds as they are. r²SCAN+rVV10 in our DFT code (PAW, 480 eV, dipole correction) relaxed up to 6 Å on each side of the interface, and the same atoms of each slab alone, for up to three pairs of endings. The values are those of the pair with the highest work of separation less the cost of its two cuts, which is the potential's less what the bare slabs gain in DFT.", "check_against_measurements": {"summary": "The works were compared with published values for 30 pairs. The 6 pairs of solid elements, whose values rest on estimated surface energies, were 0.27 J/m² off (root mean square), but the 24 of a metal on a carbide, nitride or boride, mostly measured as liquid drops and then raised by 28% (the median by which the solid metals' calculated surface energies exceed their liquids' measured surface tensions), were 1.3 J/m² too high on average, and their differences hardly beat predicting none (1.15 against 1.26 J/m²). The work functions of 41 faces, nearly all of elements, were 0.31 eV off, and 0.11 eV too low on average. Works between other compounds, and the distance, are unchecked. About a fifth of the library was added after this comparison: most of its magnets, ordered alloys and semimetals, every crystal of over 24 atoms, and those with Pr, Nd or a noble gas.", "properties": {"work of separation": {"bar": "missed, with an error in a change of 1.18 J/m², against a bar of 0.45 and 1.44 for predicting no change", "least_change_taken_as_resolved": "1.45 J/m²"}, "contact potential": {"bar": "missed, with an error in a change of 0.41 eV, against a bar of 0.30 and 0.82 for predicting no change", "least_change_taken_as_resolved": "0.45 eV"}}}, "warnings": ["Nothing tests how far the two crystals would react in time, or whether this interface could be grown. Other faces, endings or oxygen contents can give very different values."], "substrate": {"formula": "CuAl2", "space_group": "I4/mcm", "lattice_lengths_A": [5.99, 5.99, 4.791], "face": "(110)", "cells_in_the_ending": 1, "outer_planes_before_relaxing": "Al₂, Al at 1.3 Å, Cu₂ at 2.1 Å, Al at 2.9 Å", "on_the_relaxed_bare_face": "each element's outermost atom lies at a depth of 0.0 Å for Al and 2.1 Å for Cu", "bare_work_function_eV": 4.53}, "film": {"formula": "Pt6Si5", "space_group": "P2_1/m", "lattice_lengths_A": [6.174, 3.518, 15.455], "face": "(001)", "cells_in_the_ending": 1, "outer_planes_before_relaxing": "Pt, PtSi at 0.4 Å, Si at 1.7 Å, PtSi at 2.6 Å", "on_the_relaxed_bare_face": "each element's outermost atom lies at a depth of 0.0 Å for Pt and 0.1 Å for Si", "note": "The lattice lengths are the unstrained crystal's, and the bare levels the strained film's.", "bare_work_function_eV": 5.03}, "fit": "6 cells of Pt₆Si₅(001) on 7 of CuAl₂(110), with [130] along [1-1-5], in 142.1 Å² and 258 atoms; the film is strained by +4.9% and +3.9% in the plane and −2.9% along its normal", "values": {"work_of_separation_J_per_m2": 3.02, "shortest_distance_across_A": 2.39, "contact_potential_eV": 0.5}, "standard_errors": {"work_of_separation_J_per_m2": 0.11, "contact_potential_eV": 0.06}, "definitions": {"work_of_separation_J_per_m2": "The energy to part the interface into two relaxed slabs, with the film still strained.", "shortest_distance_across_A": "The shortest distance between an atom of the substrate and one of the film.", "contact_potential_eV": "The film's work function less the substrate's, on the bare faces that join.", "standard_errors": "Rough allowances for tied endings, a field in a slab, charge in r²SCAN's bands or a semimetal's gap on the k-mesh. They aren't statistical, and leave out the method's own error."}, "search": ["the learned potential PET-MAD, with D3's dispersion, relaxed 48 placings of 6 pairs of endings, and has a work of separation of 3.34 J/m² for this one", "CuAl₂ ends, before relaxing and in one cell of its face, in Al₂, Al at 1.3 Å, Cu₂ at 2.1 Å, Al at 2.9 Å", "Pt₆Si₅ ends, before relaxing and in one cell of its face, in Pt, PtSi at 0.4 Å, Si at 1.7 Å, PtSi at 2.6 Å"], "other_endings": ["in the same DFT with Pt₆Si₅ ending in PtSi, Pt at 0.4 Å, Pt at 2.0 Å, PtSi at 2.3 Å, which ranks 0.04 J/m² behind: contact potential +0.63 eV and work of separation 3.24 J/m², with a bare work function of 5.16 eV for Pt₆Si₅ and Pt–Al nearest across (its joined cell's furthest atom, of Pt, moved 1.39 Å; less sure, for a rearranged joined cell and the start of a reaction or of mixing)", "in the same DFT with CuAl₂ ending in Al, Cu₂ at 0.8 Å, Al at 1.5 Å, Al₂ at 2.9 Å, which ranks 0.24 J/m² behind: contact potential +0.55 eV and work of separation 2.78 J/m², with a bare work function of 4.48 eV for CuAl₂ and Pt–Al nearest across (its joined cell's furthest atom, of Pt, moved 1.22 Å; less sure, for a rearranged joined cell)", "another pair of endings ties with the first, in this ranking or in the potential's alone, so its values could have come first"], "bonding": "shortest distance across 2.39 Å (Pt–Al, the film's atom first); contacts within 1.17 times their covalent radii and 0.7 Å of both atoms' shortest: Pt–Al 22.5 per nm² at 2.39–2.89 Å, Si–Al 2.1 per nm² at 2.58–2.63 Å", "structure": {"cell_A": [[-11.978, 4.236, 0.0], [-9.582, -8.471, 0.0], [0.0, 0.0, 40.32]], "symbols": "Al Cu Cu Al Al Al Al Cu Cu Al Al Al Al Cu Cu Al Al Al Al Cu Cu Al Al Al Al Cu Cu Al Al Al Al Cu Cu Al Al Al Al Cu Cu Al Al Al Al Cu Cu Al Al Al Al Cu Cu Al Al Al Al Cu Cu Al Al Al Al Cu Cu Al Al Al Al Cu Cu Al Al Al Al Cu Cu Al Al Al Al Cu Cu Al Al Al Al Cu Cu Al Al Al Al Cu Cu Al Al Al Al Cu Cu Al Al Al Al Cu Cu Al Al Al Al Cu Cu Al Al Al Al Cu Cu Al Al Al Al Cu Cu Al Al Al Pt Si Pt Si Pt Si Pt Pt Si Si Pt Pt Si Si Pt Pt Si Pt Si Pt Si Pt Pt Si Pt Si Pt Si Pt Pt Si Si Pt Pt Si Si Pt Pt Si Pt Si Pt Si Pt Pt Si Pt Si Pt Si Pt Pt Si Si Pt Pt Si Si Pt Pt Si Pt Si Pt Si Pt Pt Si Pt Si Pt Si Pt Pt Si Si Pt Pt Si Si Pt Pt Si Pt Si Pt Si Pt Pt Si Pt Si Pt Si Pt Pt Si Si Pt Pt Si Si Pt Pt Si Pt Si Pt Si Pt Pt Si Pt Si Pt Si Pt Pt Si Si Pt Pt Si Si Pt Pt Si Pt Si Pt Si Pt", "substrate_atoms": 126, "positions_from_the_learned_potential_A": [[-11.98, -2.11, 7.26], [-13.18, 0.0, 7.7], [-10.78, 0.0, 7.69], [-14.37, -2.12, 8.41], [-11.98, -0.75, 9.8], [-11.98, -3.48, 9.8], [-14.37, -2.12, 11.13], [-10.78, -0.0, 11.89], [-13.18, 0.0, 11.89], [-11.98, -2.12, 12.66], [-14.39, -0.79, 13.95], [-14.37, -3.49, 14.0], [-12.12, -2.11, 15.33], [-13.22, 0.06, 15.97], [-10.81, 0.05, 15.99], [-14.39, -2.05, 17.22], [-12.11, -0.74, 18.0], [-11.98, -3.32, 17.92], [-9.59, 2.12, 7.26], [-20.36, -4.23, 7.7], [-17.97, -4.24, 7.69], [-11.98, 2.12, 8.41], [-19.17, -4.98, 9.8], [-9.58, 0.75, 9.8], [-11.98, 2.12, 11.13], [-17.97, -4.24, 11.89], [-20.36, -4.24, 11.89], [-9.58, 2.12, 12.66], [-11.99, 3.53, 13.97], [-11.99, 0.83, 13.93], [-9.45, 2.14, 15.38], [-20.3, -4.2, 15.99], [-17.87, -4.26, 16.18], [-11.99, 2.16, 16.59], [-19.27, -4.92, 18.04], [-9.7, 0.75, 18.22], [-7.19, -2.11, 7.26], [-8.39, 0.0, 7.7], [-5.99, 0.0, 7.69], [-9.58, -2.12, 8.41], [-7.19, -0.75, 9.8], [-7.19, -3.48, 9.8], [-9.58, -2.12, 11.13], [-5.99, -0.0, 11.89], [-8.38, 0.0, 11.89], [-7.19, -2.12, 12.66], [-9.61, -0.79, 13.95], [-9.57, -3.49, 13.98], [-7.12, -2.15, 15.34], [-8.44, -0.01, 16.04], [-6.03, -0.04, 16.17], [-9.66, -2.13, 16.62], [-7.49, -1.04, 17.99], [-7.06, -3.69, 18.29], [-14.38, -6.35, 7.26], [-15.57, -4.23, 7.7], [-13.18, -4.24, 7.69], [-7.19, 2.12, 8.41], [-14.38, -4.98, 9.8], [-4.79, 0.75, 9.8], [-7.19, 2.12, 11.13], [-13.18, -4.24, 11.89], [-15.57, -4.24, 11.89], [-14.37, -6.35, 12.66], [-16.73, -4.99, 14.03], [-7.19, 0.77, 14.0], [-14.46, -6.41, 15.43], [-15.51, -4.21, 16.24], [-13.19, -4.33, 16.06], [-7.24, 2.08, 17.35], [-14.09, -5.14, 18.25], [-5.27, 0.49, 18.44], [-2.4, -2.11, 7.26], [-3.59, 0.0, 7.7], [-1.2, 0.0, 7.69], [-4.79, -2.12, 8.41], [-2.4, -0.75, 9.8], [-14.37, 0.75, 9.8], [-4.79, -2.12, 11.13], [-1.2, 0.0, 11.89], [-3.59, 0.0, 11.89], [-14.37, 2.12, 12.66], [-4.82, -0.75, 14.02], [-4.8, -3.44, 13.96], [-2.54, -2.06, 15.34], [-3.66, -0.04, 16.24], [-1.23, 0.04, 16.06], [-4.89, -2.17, 17.26], [-2.06, -0.58, 18.24], [-14.38, 0.95, 17.97], [-9.59, -6.35, 7.26], [-10.78, -4.23, 7.7], [-8.38, -4.24, 7.69], [-11.98, -6.35, 8.41], [-9.58, -4.98, 9.8], [-9.58, -7.72, 9.8], [-11.98, -6.35, 11.13], [-8.38, -4.24, 11.89], [-10.78, -4.24, 11.89], [-9.58, -6.35, 12.66], [-11.97, -5.04, 13.96], [-2.45, 0.76, 14.01], [-9.54, -6.34, 15.32], [-10.78, -4.28, 16.04], [-8.34, -4.26, 16.09], [-11.96, -6.38, 17.02], [-9.64, -4.77, 18.16], [-9.44, -7.52, 17.9], [-16.77, -2.11, 7.26], [-5.99, -4.23, 7.7], [-15.57, 0.0, 7.69], [-7.19, -6.35, 8.41], [-16.77, -0.75, 9.8], [-16.77, -3.48, 9.8], [-7.19, -6.35, 11.13], [-15.57, -0.0, 11.89], [-5.99, -4.24, 11.89], [-16.77, -2.12, 12.66], [-7.17, -5.02, 13.98], [-19.1, -3.46, 13.98], [-16.74, -2.15, 15.39], [-5.96, -4.25, 16.08], [-15.59, -0.0, 16.03], [-19.04, -2.1, 17.08], [-16.59, -0.66, 18.23], [-16.74, -3.45, 18.29], [-19.55, -4.81, 33.06], [-9.25, -0.27, 33.0], [-11.35, 0.9, 33.0], [-11.7, 2.94, 31.69], [-19.88, -3.37, 30.72], [-11.2, 0.06, 30.81], [-11.73, 2.95, 29.32], [-9.5, 1.02, 29.26], [-19.8, -3.74, 28.36], [-11.42, 1.21, 27.6], [-11.85, 3.58, 26.63], [-9.36, 0.15, 26.57], [-9.79, 2.53, 25.6], [-11.0, -0.99, 24.84], [-11.85, 2.84, 23.97], [-9.49, 0.8, 23.93], [-9.93, 2.9, 22.6], [-11.09, -1.33, 22.46], [-9.35, 0.47, 21.57], [-9.85, 2.51, 20.25], [-11.88, 3.81, 20.24], [-11.17, -0.09, 20.1], [-15.96, -4.1, 33.06], [-5.66, 0.43, 33.0], [-7.76, 1.6, 33.0], [-17.68, -4.82, 31.69], [-16.29, -2.66, 30.72], [-7.61, 0.77, 30.81], [-17.72, -4.82, 29.32], [-5.91, 1.73, 29.26], [-16.2, -3.04, 28.36], [-7.83, 1.92, 27.6], [-17.84, -4.18, 26.63], [-5.77, 0.86, 26.57], [-15.78, -5.24, 25.6], [-7.41, -0.28, 24.84], [-17.72, -4.84, 23.96], [-5.85, 1.56, 23.91], [-15.95, -4.3, 22.42], [-7.28, -0.44, 22.31], [-5.84, 1.41, 21.53], [-15.81, -5.09, 20.13], [-17.99, -4.1, 20.45], [-7.46, 0.74, 19.71], [-12.37, -3.4, 33.06], [-11.65, -7.33, 33.0], [-13.75, -6.16, 33.0], [-14.09, -4.12, 31.69], [-12.7, -1.95, 30.72], [-13.6, -7.0, 30.81], [-14.13, -4.11, 29.32], [-11.89, -6.04, 29.26], [-12.61, -2.33, 28.36], [-13.82, -5.85, 27.6], [-14.25, -3.48, 26.63], [-11.75, -6.9, 26.57], [-12.19, -4.53, 25.6], [-3.81, 0.42, 24.84], [-14.11, -4.14, 23.95], [-11.89, -6.24, 23.95], [-12.36, -3.5, 22.39], [-3.76, 0.34, 22.25], [-11.82, -6.34, 21.61], [-12.14, -4.39, 20.16], [-14.24, -3.25, 20.27], [-12.83, -7.11, 19.39], [-8.77, -2.69, 33.06], [-8.06, -6.63, 33.0], [-10.15, -5.46, 33.0], [-10.5, -3.41, 31.69], [-9.1, -1.25, 30.72], [-10.0, -6.29, 30.81], [-10.54, -3.41, 29.32], [-8.3, -5.33, 29.26], [-9.02, -1.63, 28.36], [-10.22, -5.14, 27.6], [-10.65, -2.77, 26.63], [-8.16, -6.2, 26.57], [-8.59, -3.83, 25.6], [-9.8, -7.34, 24.84], [-10.56, -3.52, 24.0], [-8.26, -5.57, 23.9], [-8.67, -3.45, 22.61], [-9.8, -7.68, 22.37], [-8.19, -5.87, 21.48], [-8.64, -3.76, 20.26], [-10.66, -2.46, 20.32], [-10.02, -6.43, 19.97], [-5.18, -1.98, 33.06], [-16.44, -1.69, 33.0], [-6.56, -4.75, 33.0], [-6.9, -2.7, 31.69], [-5.51, -0.54, 30.72], [-6.41, -5.58, 30.81], [-6.94, -2.7, 29.32], [-16.69, -0.39, 29.26], [-5.42, -0.92, 28.36], [-6.63, -4.43, 27.6], [-7.06, -2.06, 26.63], [-16.55, -1.26, 26.57], [-5.0, -3.12, 25.6], [-18.19, -2.4, 24.84], [-6.91, -2.68, 23.95], [-16.63, -0.54, 23.87], [-5.03, -2.7, 22.48], [-18.0, -2.61, 22.3], [-16.56, -0.84, 21.36], [-4.95, -2.97, 20.05], [-7.1, -1.89, 20.45], [-18.32, -1.74, 19.66], [-1.59, -1.28, 33.06], [-12.85, -0.98, 33.0], [-14.94, 0.19, 33.0], [-3.31, -2.0, 31.69], [-1.92, 0.16, 30.72], [-14.79, -0.64, 30.81], [-3.35, -1.99, 29.32], [-13.09, 0.32, 29.26], [-1.83, -0.21, 28.36], [-15.01, 0.51, 27.6], [-3.47, -1.36, 26.63], [-12.95, -0.55, 26.57], [-13.38, 1.82, 25.6], [-14.59, -1.69, 24.84], [-3.32, -1.94, 23.92], [-13.17, 0.11, 23.94], [-1.63, -1.3, 22.33], [-14.57, -1.98, 22.31], [-13.08, 0.01, 21.59], [-13.45, 1.96, 20.12], [-3.58, -1.03, 20.34], [-14.52, -0.88, 19.74]], "relaxed_positions_A": [[-11.98, -2.11, 7.26], [-13.18, 0.0, 7.7], [-10.78, 0.0, 7.69], [-14.37, -2.12, 8.41], [-11.98, -0.75, 9.8], [-11.98, -3.48, 9.8], [-14.37, -2.12, 11.13], [-10.78, 0.0, 11.89], [-13.18, 0.0, 11.89], [-11.98, -2.12, 12.66], [-14.38, -0.79, 13.95], [-14.37, -3.48, 14.01], [-12.09, -2.13, 15.32], [-13.19, 0.04, 15.97], [-10.79, 0.06, 15.99], [-14.37, -2.05, 17.22], [-12.03, -0.81, 17.95], [-11.97, -3.36, 17.96], [-9.59, 2.12, 7.26], [-20.36, -4.23, 7.7], [-17.97, -4.24, 7.69], [-11.98, 2.12, 8.41], [-19.17, -4.98, 9.8], [-9.58, 0.75, 9.8], [-11.98, 2.12, 11.13], [-17.97, -4.24, 11.89], [-20.36, -4.24, 11.89], [-9.58, 2.12, 12.66], [-11.98, 3.5, 13.96], [-12.0, 0.81, 13.92], [-9.48, 2.16, 15.35], [-20.31, -4.19, 16.0], [-17.88, -4.24, 16.16], [-11.98, 2.17, 16.67], [-19.24, -4.96, 18.02], [-9.68, 0.75, 18.24], [-7.19, -2.11, 7.26], [-8.39, 0.0, 7.7], [-5.99, 0.0, 7.69], [-9.58, -2.12, 8.41], [-7.19, -0.75, 9.8], [-7.19, -3.48, 9.8], [-9.58, -2.12, 11.13], [-5.99, 0.0, 11.89], [-8.38, 0.0, 11.89], [-7.19, -2.12, 12.66], [-9.58, -0.78, 13.94], [-9.58, -3.5, 13.98], [-7.11, -2.15, 15.34], [-8.42, 0.04, 16.02], [-6.01, -0.04, 16.15], [-9.65, -2.12, 16.6], [-7.45, -1.01, 17.95], [-7.08, -3.65, 18.31], [-14.38, -6.35, 7.26], [-15.57, -4.23, 7.7], [-13.18, -4.24, 7.69], [-7.19, 2.12, 8.41], [-14.38, -4.98, 9.8], [-4.79, 0.75, 9.8], [-7.19, 2.12, 11.13], [-13.18, -4.24, 11.89], [-15.57, -4.24, 11.89], [-14.37, -6.35, 12.66], [-16.73, -4.98, 14.03], [-7.17, 0.78, 13.98], [-14.44, -6.41, 15.45], [-15.51, -4.22, 16.24], [-13.18, -4.32, 16.08], [-7.23, 2.08, 17.33], [-14.1, -5.15, 18.28], [-5.26, 0.51, 18.42], [-2.4, -2.11, 7.26], [-3.59, 0.0, 7.7], [-1.2, 0.0, 7.69], [-4.79, -2.12, 8.41], [-2.4, -0.75, 9.8], [-14.37, 0.75, 9.8], [-4.79, -2.12, 11.13], [-1.2, 0.0, 11.89], [-3.59, 0.0, 11.89], [-14.37, 2.12, 12.66], [-4.82, -0.76, 14.0], [-4.79, -3.46, 13.96], [-2.46, -2.09, 15.31], [-3.64, -0.08, 16.18], [-1.22, 0.05, 16.05], [-4.84, -2.17, 17.28], [-2.14, -0.62, 18.23], [-14.31, 0.9, 17.98], [-9.59, -6.35, 7.26], [-10.78, -4.23, 7.7], [-8.38, -4.24, 7.69], [-11.98, -6.35, 8.41], [-9.58, -4.98, 9.8], [-9.58, -7.72, 9.8], [-11.98, -6.35, 11.13], [-8.38, -4.24, 11.89], [-10.78, -4.24, 11.89], [-9.58, -6.35, 12.66], [-11.98, -5.03, 13.96], [-2.44, 0.75, 14.0], [-9.54, -6.34, 15.33], [-10.77, -4.3, 16.05], [-8.33, -4.26, 16.1], [-11.97, -6.41, 17.07], [-9.62, -4.8, 18.17], [-9.46, -7.57, 17.92], [-16.77, -2.11, 7.26], [-5.99, -4.23, 7.7], [-15.57, 0.0, 7.69], [-7.19, -6.35, 8.41], [-16.77, -0.75, 9.8], [-16.77, -3.48, 9.8], [-7.19, -6.35, 11.13], [-15.57, 0.0, 11.89], [-5.99, -4.24, 11.89], [-16.77, -2.12, 12.66], [-7.15, -4.99, 13.98], [-19.1, -3.45, 13.97], [-16.74, -2.13, 15.41], [-5.95, -4.23, 16.1], [-15.57, 0.0, 16.04], [-19.03, -2.09, 17.12], [-16.56, -0.65, 18.24], [-16.74, -3.44, 18.29], [-19.58, -4.8, 33.08], [-9.28, -0.27, 33.02], [-11.38, 0.91, 33.02], [-11.72, 2.95, 31.71], [-19.91, -3.36, 30.74], [-11.23, 0.07, 30.83], [-11.76, 2.95, 29.34], [-9.52, 1.03, 29.28], [-19.82, -3.74, 28.38], [-11.44, 1.22, 27.62], [-11.88, 3.59, 26.65], [-9.38, 0.16, 26.59], [-9.82, 2.53, 25.62], [-11.02, -0.98, 24.86], [-11.83, 2.82, 23.99], [-9.51, 0.82, 23.94], [-9.93, 2.92, 22.61], [-11.08, -1.3, 22.49], [-9.4, 0.48, 21.56], [-9.89, 2.53, 20.26], [-11.91, 3.82, 20.32], [-11.22, -0.1, 20.08], [-15.98, -4.09, 33.08], [-5.69, 0.44, 33.02], [-7.78, 1.61, 33.02], [-17.71, -4.81, 31.71], [-16.31, -2.65, 30.74], [-7.63, 0.78, 30.83], [-17.75, -4.81, 29.34], [-5.93, 1.74, 29.28], [-16.23, -3.03, 28.38], [-7.85, 1.93, 27.62], [-17.87, -4.18, 26.65], [-5.79, 0.87, 26.59], [-15.81, -5.23, 25.62], [-7.43, -0.27, 24.86], [-17.72, -4.82, 23.97], [-5.88, 1.57, 23.93], [-15.95, -4.32, 22.42], [-7.35, -0.43, 22.34], [-5.87, 1.4, 21.55], [-15.85, -5.1, 20.13], [-18.03, -4.06, 20.44], [-7.46, 0.71, 19.71], [-12.39, -3.39, 33.08], [-11.68, -7.33, 33.02], [-13.77, -6.15, 33.02], [-14.12, -4.11, 31.71], [-12.72, -1.95, 30.74], [-13.62, -6.99, 30.83], [-14.15, -4.1, 29.34], [-11.92, -6.03, 29.28], [-12.64, -2.32, 28.38], [-13.84, -5.84, 27.62], [-14.27, -3.47, 26.65], [-11.78, -6.9, 26.59], [-12.21, -4.52, 25.62], [-3.84, 0.43, 24.86], [-14.13, -4.15, 23.97], [-11.93, -6.23, 23.97], [-12.37, -3.51, 22.43], [-3.8, 0.35, 22.28], [-11.86, -6.35, 21.63], [-12.16, -4.42, 20.21], [-14.25, -3.27, 20.31], [-12.83, -7.14, 19.43], [-8.8, -2.68, 33.08], [-8.08, -6.62, 33.02], [-10.18, -5.45, 33.02], [-10.52, -3.4, 31.71], [-9.13, -1.24, 30.74], [-10.03, -6.28, 30.83], [-10.56, -3.4, 29.34], [-8.33, -5.32, 29.28], [-9.04, -1.62, 28.38], [-10.25, -5.13, 27.62], [-10.68, -2.76, 26.65], [-8.19, -6.19, 26.59], [-8.62, -3.82, 25.62], [-9.83, -7.33, 24.86], [-10.57, -3.53, 24.01], [-8.29, -5.56, 23.92], [-8.69, -3.43, 22.62], [-9.85, -7.66, 22.43], [-8.21, -5.86, 21.5], [-8.66, -3.75, 20.28], [-10.69, -2.45, 20.33], [-10.03, -6.46, 19.99], [-5.2, -1.98, 33.08], [-16.47, -1.68, 33.02], [-6.58, -4.74, 33.02], [-6.93, -2.7, 31.71], [-5.53, -0.54, 30.74], [-6.43, -5.58, 30.83], [-6.97, -2.69, 29.34], [-16.71, -0.38, 29.28], [-5.45, -0.91, 28.38], [-6.65, -4.43, 27.62], [-7.08, -2.06, 26.65], [-16.57, -1.25, 26.59], [-5.03, -3.11, 25.62], [-18.21, -2.39, 24.86], [-6.92, -2.67, 23.97], [-16.65, -0.54, 23.88], [-5.08, -2.7, 22.48], [-18.08, -2.59, 22.33], [-16.58, -0.85, 21.38], [-5.0, -2.96, 20.06], [-7.16, -1.83, 20.42], [-18.29, -1.7, 19.67], [-1.61, -1.27, 33.08], [-12.87, -0.97, 33.02], [-14.97, 0.2, 33.02], [-3.34, -1.99, 31.71], [-1.94, 0.17, 30.74], [-14.82, -0.64, 30.83], [-3.37, -1.99, 29.34], [-13.12, 0.32, 29.28], [-1.86, -0.21, 28.38], [-15.04, 0.51, 27.62], [-3.49, -1.35, 26.65], [-12.98, -0.54, 26.59], [-13.41, 1.83, 25.62], [-14.62, -1.69, 24.86], [-3.38, -1.94, 23.94], [-13.19, 0.12, 23.95], [-1.65, -1.34, 22.39], [-14.59, -1.97, 22.34], [-13.09, 0.0, 21.61], [-13.48, 1.98, 20.16], [-3.61, -1.03, 20.37], [-14.46, -0.9, 19.74]], "largest_force_eV_per_A": 0.018}, "run_times": ["structure search with the learned potential PET-MAD and D3 (258 atoms): 728 s on 16 vCPUs (AMD EPYC).", "r²SCAN+rVV10 relaxation of a slab in our DFT code, 7 runs (126 to 258 atoms): 50 to 2,494 s each on 16 vCPUs (AMD EPYC).", "r²SCAN+rVV10 single point of a slab in our DFT code, 3 runs (258 atoms): 491 to 875 s each on 60 vCPUs (AMD EPYC, Intel Xeon).", "r²SCAN+rVV10 single point of a slab in our DFT code, 4 runs (126 to 132 atoms): 175 to 640 s each on 16 vCPUs (AMD EPYC, Intel Xeon)."]}